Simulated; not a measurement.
{"formula": "CaVMoO6", "space_group": "Cc", "property": "magnetic ground state among collinear orders", "method": {"name": "r²SCAN+U (U = 1 eV on V and 2.7 eV on Mo)", "program": "dft", "known_error": "On oxides and halides with a U in our tests, it told rightly whether a magnet has a net moment or is an antiferromagnet in 158 of 184, missed measured ordered moments by 0.3 μB on average, and gave an order to 10 of 11 that really have none. Its competing phases and elements may have used any of our builds. Put on one zero, their energies agreed within 0.13 meV per atom in nine of ten, but about one magnetic run in fifty ended in another state."}, "notes": ["The moments are spins alone, and a site's is that within a sphere whose radius is about 0.4 of its atom's shortest bond.", "A label such as O2 counts that element's sites, in the structure's order.", "A U can give moments to a compound with one d electron that really has none, as it does the metal SrVO₃, and VO₂, whose ions really pair.", "With a U, an order of the d orbitals can distort a crystal far more than it really does."], "caution": "Some of these results are doubtful; see the notes after them.", "values": {"magnetic_order": "ferromagnetic", "kind_of_order_is_decided_in_this_method": false, "net_moment_μB_per_formula_unit": 1.0, "magnetisation_T": 0.1, "site_moments_μB": {"V": 0.72, "O2": -0.06}, "list_of_orders": [{"order": "parallel spins", "energy_meV_per_magnetic_atom": 0}, {"order": "spins opposed in none of the V–V pairs at 5.05 Å and half at 5.74 Å", "energy_meV_per_magnetic_atom": 0.1}, {"order": "spins opposed in none of the V–V pairs at 5.05 Å and all at 5.74 Å", "energy_meV_per_magnetic_atom": 0.3}, {"order": "spins opposed in all of the V–V pairs at 5.05 Å and none at 5.74 Å", "energy_meV_per_magnetic_atom": 1.3}]}, "structure": {"cell": {"a": 5.178, "b": 8.673, "c": 10.041, "beta": 91.82}, "sites": [["Ca", "4a", 0, 0.0003, 0], ["V", "4a", 0.0019, 0.329, 0.7787], ["Mo", "4a", 0.0148, 0.3305, 0.2357], ["O", "4a", 0.1198, 0.4881, 0.3655], ["O", "4a", 0.1818, 0.1897, 0.8616], ["O", "4a", 0.1871, 0.1842, 0.3637], ["O", "4a", 0.3123, 0.3148, 0.1465], ["O", "4a", 0.3205, 0.3223, 0.657], ["O", "4a", 0.3666, 0.0025, 0.6521]], "relaxed_in": "r²SCAN+U (U = 1 eV on V and 2.7 eV on Mo)", "starting_structure": "a calculated one from the Alexandria database"}, "ground_state": {"method": "r²SCAN+U", "program": "dft", "energy_above_hull_meV_per_atom": 93}, "notes_on_the_results": {"notes": ["By their coarse meshes of k-points, the list's energies can be several meV off.", "The crystal's relaxation began in space group P-31c with 18 atoms in the primitive cell, and didn't keep that symmetry.", "The magnetic order is undecided, since the lowest states are too close to rank with confidence. One of them has opposed spins and no net moment, and the values are for another.", "This is the lowest state found from 13 collinear starts. The list's distances and energies, per V, are from rougher runs with fewer k-points, on the structure relaxed from parallel spins. In the rougher runs, an opposed order at +1.5 meV per V has a gap in r²SCAN+U that is 0.10 eV wider than parallel spins'. The list leaves out further states, from +1.3 up.", "The electrons with a U may settle in several states, and this is the lowest that a search found in this cell. The orbitals with a U have less symmetry than the starting structure, and the atoms were free to follow."]}}